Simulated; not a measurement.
{"formula": "PdSe2O5", "space_group": "C2/c", "property": "quasiparticle band gap", "method": {"name": "G₀W₀ from r²SCAN, without phonons or spin–orbit coupling, but for the values that name the coupling", "program": "dft", "known_error": "In our tests on nine compounds of Fe, Co, Ni, Ru or Pt without moments, whose gaps are under 3 eV, G₀W₀ from r²SCAN missed the measured gap by 0.25 eV on average, and was usually too wide."}, "notes": ["For the gap with spin–orbit coupling, each band edge is moved as the coupling moves it in r²SCAN.", "Excitons absorb light below this gap: by some tens of meV in a covalent semiconductor, by up to several tenths of an eV in an oxide, and by 1 to 4 eV where molecular ions or separate groups, such as NO₂⁻ or VO₄³⁻, hold them.", "The DFT code gives the quasiparticle levels, and our own scripts extrapolate them in plane waves and k-points and interpolate them onto a denser mesh of k-points.", "Coordinates of k are in the reciprocal axes of the conventional cell."], "caution": "Some of these results are doubtful; see the notes after them.", "structure": {"cell": {"a": 12.172, "b": 5.598, "c": 7.065, "beta": 107.59}, "sites": [["Pd", "4a", 0, 0, 0], ["Se", "8f", 0.1397, 0.4115, 0.3208], ["O", "4e", 0, 0.5509, 0.25], ["O", "8f", 0.1296, 0.2299, 0.1266], ["O", "8f", 0.1292, 0.2314, 0.5076]], "relaxed_in": "r²SCAN+rVV10", "starting_structure": "a measured one from the Crystallography Open Database"}, "values": {"band_gap_eV": 2.97, "gap_type": "direct, or nearly so", "valence_top_at": "zone-boundary point k = (0.5, 0.5, 0)", "conduction_bottom_at": "zone-boundary point k = (0.5, 0.5, 0)", "least_direct_gap_eV": 2.97, "numerical_error_eV": 0.06, "quasiparticle_weight_at_valence_top": 0.73, "quasiparticle_weight_at_conduction_bottom": 0.75, "gap_between_the_same_states_in_r²SCAN_eV": 1.3, "gap_between_the_same_states_with_bare_exchange_eV": 11.3, "band_gap_with_spin_orbit_eV": 2.95, "least_direct_gap_with_spin_orbit_eV": 2.95}, "ground_state": {"method": "r²SCAN+rVV10", "program": "dft", "energy_above_hull_meV_per_atom": 0, "band_gap_eV": 1.24, "magnetic_order": "none"}, "notes_on_the_results": {"notes": ["G₀W₀ starts from r²SCAN without rVV10, whose gap on this structure is 1.25 eV.", "Other k-points, in another valley or along a flat band, lie so near an edge in energy that whether the gap is direct is too close to tell. Taken at face value, the valence band is about as high at the zone-boundary point k = (1, 0, 0) as at the zone-boundary point k = (0.5, 0.5, 0), and the conduction band is about as high at a point near k = (0, 0.5, 0) as at the zone-boundary point k = (0.5, 0.5, 0).", "In r²SCAN, G₀W₀'s two edge states lie 0.05 eV farther apart than r²SCAN's own band edges.", "On 32 k-points, with the screening and the empty bands cut off at 100 eV, G₀W₀'s gap is an unconverged 2.91 eV. Extrapolating the mesh, from 12 and 32 points, changes that by 0.00 eV. Extrapolating the basis, by runs with harder PAW files and cutoffs of up to 260 eV on a coarser mesh, and by a remainder that is fitted to higher cutoffs in small cells, changes it by +0.06 eV. The numerical error is about ±0.06 eV, mostly from the basis.", "G₀W₀ more than doubles r²SCAN's gap, so it depends more than usual on that start. In our tests on 14 such crystals, a start from HSE06 gave 0.1 to 1.3 eV more, with a median of 0.45.", "Spin–orbit coupling changes r²SCAN's gap by under 0.02 eV."]}, "run_times": {"this_property": ["G₀W₀@r²SCAN quasiparticle energies with their ground state, 4 runs (16 atoms): from 10 s (4 k-points, 601 bands, 100 eV screening cutoff) to 32 s (4 k-points, 1,184 bands, 165 eV screening cutoff) on 4 vCPUs (AMD EPYC), summing to 78 s.", "G₀W₀@r²SCAN quasiparticle energies with their ground state, 2 runs (16 atoms): 15 s (32 k-points, 601 bands, 100 eV screening cutoff) and 62 s (4 k-points, 2,264 bands, 260 eV screening cutoff) on 16 vCPUs.", "r²SCAN+rVV10 single point with band energies (16 atoms, 48 k-points, bands at 10 k-points): 21 s on 4 vCPUs (Intel Xeon Platinum 8259CL).", "r²SCAN single point, 2 runs (16 atoms): 14 s (48 k-points) and 14 s (200 k-points) on 4 vCPUs.", "r²SCAN single point with band energies (16 atoms, 48 k-points, bands at 88 k-points): 10 s on 16 vCPUs (AMD EPYC).", "r²SCAN single point with band energies (16 atoms, 48 k-points, bands at 26 k-points): 13 s on 4 vCPUs (Intel Xeon 6975P-C).", "r²SCAN+SOC single point with band energies (16 atoms, 48 k-points, with a search for the band edges over many further k-points): 23 s on 16 vCPUs (AMD EPYC).", "r²SCAN single point with band energies (16 atoms, 48 k-points, bands at 4 k-points): 10 s on 4 vCPUs (AMD EPYC).", "r²SCAN+rVV10 single point with band energies (16 atoms, 48 k-points, bands at 4 k-points): 12 s on 4 vCPUs (AMD EPYC).", "Together these used 40 vCPU-minutes."]}}